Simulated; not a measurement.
{"formula": "SiC", "space_group": "F-43m", "property": "point defect", "of": {"defect": "F on C's site"}, "method": {"name": "HSE06 supercell at one k-point, with the atoms relaxed from where r²SCAN left them after a search in PBEsol, and corrected for its size, with r²SCAN's changes of energy in a larger supercell of 144 atoms", "program": "VASP 6.6.1, with our DFT code for the band gap and the permittivities, and pydefect 0.10.1 for the correction", "known_error": "This sort of defect wasn't checked systematically, but donors' levels deeper than 0.1 eV were 0.3 eV from measured ones on average, and anion vacancies' 0.5 eV; those tests had no larger supercell and no relaxation in the hybrid. This method failed a later check on impurities of many sorts, though it would have passed without the cases in Ge. It missed 11 of 52 measured levels, and we allowed at most a fifth. With each missed one put at a band edge, it was off by 17% of the gap on average, and a guess of mid-gap by 24%. That leaves out 54 more, which it hadn't settled or hadn't been run for. Of the 33 in hosts other than Ge it missed 2, and was off by 9%, against that guess's 24%."}, "notes": ["Charges from +3 to +1 were calculated, in a supercell of 72 atoms whose images lie 9.7 Å apart. There, at one mean-value k-point, away from Γ, VASP relaxed nine defect structures with PBEsol, and then, with r²SCAN, the best at each charge that the defect held. A relaxation stops, often at its first step in the second functional, once it is predicted to gain under 4 meV more in the first or 8 meV in the second, and that gain is counted. One that runs out of steps may have up to 50 meV left. The size correction (after Kumagai and Oba) uses a static permittivity of 9.8.", "Only the nearest neighbours are listed, so longer bonds may be left out.", "A shallow level's depth isn't the hybrid's own, since the model takes its mass and permittivity from the study in r²SCAN.", "The remaining notes are on the crystal's structure and ground state.", "The gap in r²SCAN is typically 20 to 30% too narrow, by our tests."], "caution": "Some of these results are doubtful; see the notes after them.", "values": {"host_band_gap_eV": 2.23, "stable_charges": [3, 2, 1, 0], "further_charges_may_be_stable": true, "transition_levels": [{"charges": "+3/+2", "above_valence_band_eV": 1.1, "below_conduction_band_eV": 1.13}, {"charges": "+2/+1", "above_valence_band_eV": 1.57, "below_conduction_band_eV": 0.66}, {"charges": "+1/0", "above_valence_band_eV": 2.19, "below_conduction_band_eV": 0.04, "kind": "shallow donor"}], "capture_of_a_carrier": {"charge_before": 3, "captures": "electron", "zero_phonon_line_eV": 1.13, "relaxation_energy_eV": 0.16, "mean_phonon_energy_meV": null, "huang_rhys_factor": null, "classical_barrier_to_nonradiative_capture_eV": null, "emission_peak_if_radiative_eV": 0.97, "emission_width_at_300_K_eV": 0.21}}, "structure": {"cell": {"a": 4.356}, "sites": [["Si", "4a", 0, 0, 0], ["C", "4c", 0.25, 0.25, 0.25]], "relaxed_in": "r²SCAN", "starting_structure": "a measured one from the Crystallography Open Database"}, "ground_state": {"method": "r²SCAN", "program": "our DFT code", "energy_above_hull_meV_per_atom": 0, "magnetic_order": "none"}, "notes_on_the_results": {"notes": ["VASP then relaxed the perfect cell and three of the defect's structures in HSE06, on the same lattice. The perfect cell's atoms hardly moved. The valence-band top is the perfect cell's highest level, moved by r²SCAN's step from its k-point to the true top, and the gap of 2.2 eV is HSE06's by our DFT code.", "With r²SCAN, VASP also relaxed the states that are stable or nearly so in a larger supercell, of 144 atoms whose images lie 12.7 Å apart, and corrected them likewise. That changed their energies by −0.08 eV at +3, +0.03 eV at +2 and +0.10 eV at +1. HSE06 wasn't run in that cell, and its energies at those charges are given the same changes. A still larger cell might move a level by up to as much again, either way.", "As the Fermi level rises through the gap, the defect's charge goes from +3 to +2, then +1, then 0. (+3/+2) lies 1.10 eV above the valence-band top and 1.13 eV below the conduction-band bottom. (+2/+1) lies 1.57 eV above the valence-band top and 0.66 eV below the conduction-band bottom. (+1/0) is shallow: no supercell had that charge, and a hydrogen-like model with a calculated band mass of 0.29 free-electron masses binds it by roughly 0.042 eV. No negative state was found to be stable in the gap.", "Counting from the valence-band top, the study from r²SCAN's energies, in the same gap, has (+3/+2) at 1.15 eV; (+2/+1) at 1.63 eV; (+1/0) shallow, about 0.042 eV from the conduction-band bottom by a hydrogen-like model.", "At a charge of +3, it has 4 Si at 2.13 to 2.28 Å, where C had 4 Si at 1.89 Å. At a charge of +2, with one unpaired electron and 54% of the atoms' spin on four Si, it has 4 Si at 2.00 to 2.37 Å, where C had 4 Si at 1.89 Å. At a charge of +1, it has 4 Si at 2.04 to 2.40 Å, where C had 4 Si at 1.89 Å.", "The defect's own relaxation in HSE06 gained 0.00 eV at +3, 0.01 eV at +2 and 0.00 eV at +1.", "At a charge of +3 the defect can capture an electron from the conduction-band bottom, which frees 1.13 eV. The atoms then move, by 0.9 amu^½ Å in mass-weighted distance, and give 0.16 eV to phonons, so the emission peaks at 0.97 eV. Of that relaxation, 0.09 eV is the correction for the cell's size, mostly for the ions' polarisation beyond it. The motion and its forces are only those within the cell. They relax too little within the cell for the phonons' energy to be told from noise, but by a classical estimate the band is 0.21 eV wide at half its height at 300 K. As it came, that energy is 73 meV, for a Huang–Rhys factor of 2.2, which is only for information. The two states' parabolas cross 1.5 eV up, which is the classical barrier to capture without light. Any error in HSE06's gap passes into these energies. With so little relaxation the barrier can't be told from noise either. In our one test, HSE06 put the emission of C in GaN 0.6 eV too low.", "No run was made at a charge of 0, so a deeper state there isn't ruled out. No run was made at a negative charge, since the search stops where PBEsol shows no level of the defect's own for more electrons, so such a state isn't ruled out.", "The functionals r²SCAN, HSE06 and DD-RSH-CAM agree that this defect can turn positive (a donor level), and that it is stable at a charge of +3, +2, +1 and 0. A level counts here however deep it is, and needn't dope the crystal. Further charges may be stable in each. Of the levels that can be compared, (+2/+1) differs most: r²SCAN, HSE06 and DD-RSH-CAM put it 73%, 70% and 65% of the way up their gaps, and differ by 8% of the gap. These results aren't independent: each hybrid starts from r²SCAN's structures and spins and tries no other charge, and r²SCAN takes HSE06's band edges.", "Across a series of dopants on C's site in this crystal, r²SCAN, HSE06 and DD-RSH-CAM only partly agree on the trend of the levels that all three give as values. Among 7 dopants, 14 pairs of those levels have the same charges and lie at least 5% of the gap apart in some functional, and all three put 10 of these pairs in the same order. That leaves out any level that one of them doesn't settle, on which they may agree less. On whether a dopant can turn positive, negative, both or neither anywhere in the gap, they agree for 7 of the 7 whose stable charges all three give."]}, "run_times": {"this_property": ["Our DFT code, r²SCAN single point (2 atoms, 432 k-points): 3 s on 4 vCPUs (AMD EPYC).", "Our DFT code, HSE06 single point with band energies (2 atoms, 432 k-points, bands at 1 k-point): 4 s on 16 vCPUs (AMD EPYC).", "Our DFT code, r²SCAN single point with band energies (2 atoms, 10×10×10 k-mesh, bands at 4 k-points): 3 s on 4 vCPUs (AMD EPYC).", "Our DFT code, r²SCAN DFPT Γ-point phonons, permittivity and Born charges with their ground state (2 atoms, 432 k-points, further k-points of its own for the field's response): 5 s on 4 vCPUs (AMD EPYC).", "pydefect, finite-size charge corrections, 20 runs: 2 to 3 s each on 4 vCPUs, summing to 49 s.", "Its runs, timed or not, include those on the perfect crystal, and the semilocal search for the defect's structures."]}}